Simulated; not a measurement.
{"material": "TiSi₂ on AlP(001)", "family": "semiconductors under one contact", "design": {"semiconductor": "AlP", "face": "(001)", "contact": "TiSi2"}, "name": "TiSi₂ on AlP(001)", "semiconductor": "AlP", "semiconductor_face": "(001)", "contact": "TiSi2", "contact_structure": "C54", "contact_space_group": "Fddd", "spin": "none, so any magnetic order is left out", "terminating_element": null, "segregated_element": null, "method": "Periodic cells of alternating semiconductor and contact, each with two interfaces and its own orientation of the contact, which takes the strain. The learned potential PET-MAD chose each cell's endings and arrangement. Our DFT code then relaxed all but the semiconductor's middle in r²SCAN (PAW, 480 eV). A barrier joins r²SCAN's Fermi level to the bulk's HSE06 band edges through the electrostatic potential in that middle, with spin–orbit coupling in the valence edge. It and the interface energy are means of the cell's two interfaces. The interface energy is against the bulk semiconductor and the strained contact, whose strain energy is the learned potential's, at the chemical potentials given, which are in the middle of any range that is left free, and against the pure element for any added atoms. That with no reservoir has each cell at the potentials that favour it least, of those that the two crystals allow. A relaxation has settled once its forces are under 0.12 eV/Å and the next step promises under 0.03 eV, or once they are under 0.35 eV/Å and two steps have gained under 0.03 eV.", "check_against_measurements": {"summary": "The calculated electron barriers were compared with 84 published values, for cleanly laid metals and a few silicides on 16 semiconductors, and their difference between two semiconductors under one contact was 0.42 eV off (root mean square), or 0.38 eV without two partly finished cases. Diamond, SiC, GaN and ZnO were then set aside, as their barriers had been 0.6 to 1.2 eV off in separate checks of changing the contact, and on the other eleven it was 0.30 eV off, against 0.58 eV for predicting none, with barriers that were 0.16 eV too low on average, and nearly 0.4 eV on ZnS, ZnTe and CdTe. The difference between two contacts on one III–V crystal was worse than predicting none, and so was that between two nitrides or other such compounds on Si or Ge. On Ge, counting a later comparison, six of the seven contacts that were calculated under 0.35 eV measure 0.49 to 0.60. The ordered alloys, InAs, GaSb, AlSb, AlP, BP, BAs, BeTe, CdSe, the polar faces of CdS, compound contacts on any of these but Si and Ge, hole barriers, interface energies and the effect of changing the face are unchecked.", "properties": {"electron barrier": {"bar": "missed, with an error in a change of 0.42 eV, against a bar of 0.40 and 1.50 for predicting no change, once two partly finished cases are counted", "least_change_taken_as_resolved": "0.45 eV"}}, "failed": {"a barrier's change between two contacts on one III–V crystal": "an error in a change of 0.22 eV, against a bar of 0.40 and 0.17 for predicting no change", "a barrier's change between two nitrides or other such compounds on Si or Ge": "an error in a change of 0.36 eV, against a bar of 0.40 and 0.26 for predicting no change"}}, "notes": ["every interface is clean and at 0 K; the search lets the outer 3 to 4 Å of each crystal mix, which for a reactive metal can take up most or all of the contact, as that may be only 11 Å thick", "the search is short and can miss the lowest arrangement, and the barriers have no image lowering or band bending", "the k-mesh is shifted to leave out the zone's centre, so states at a band's very edge aren't sampled; a negative barrier means that the Fermi level lies in the band, and its size is rough", "VASP supplied the band edges' small steps from the k-mesh to the true extrema, and the spin–orbit shift"], "caution": "Some of these results are doubtful; see the notes after them.", "electron_barrier_eV": 0.63, "hole_barrier_eV": 1.63, "hse06_band_gap_eV": 2.26, "interface_energy_J_per_m2": 1.36, "interface_energy_with_no_reservoir_J_per_m2": 2.08, "values_are": "means over the cells", "cells_without_a_result": 0, "barrier_standard_error_eV": 0.14, "barrier_standard_error_is": "from the difference between a cell's two interfaces", "chemical_potentials_against_the_elements_eV": {"Al": -0.75, "P": -0.75, "Ti": -0.79, "Si": -0.4}, "cells": [{"contact_face": "(111)", "contact_strains_percent": [2.1, -2.4], "area_angstrom2": 89.8, "formula": "Al48P55Si54Ti32", "electron_barrier_eV": 0.7, "hole_barrier_eV": 1.56, "interface_energy_J_per_m2": 1.32, "rough_electron_barriers_at_the_semiconductors_upper_and_lower_faces_from_the_field_in_its_middle_eV": [0.97, 0.42], "k_mesh": [4, 2, 1], "largest_force_eV_per_angstrom": 0.066, "relaxation_settled": true, "thickest_mixed_layer_angstrom": 0.5, "contact_atoms": 86, "contact_atoms_over_3.6_angstrom_from_the_semiconductors": 55, "structure_from_the_learned_potential": {"lattice_angstrom": [[7.738, 0.0, 0.0], [0.0, 11.608, 0.0], [-2.883, 0.626, 37.182]], "species": ["Si", "Si", "Si", "Si", "Si", "Si", "Si", "Si", "Si", "Si", "Si", "Si", "Ti", "Ti", "Ti", "Ti", "Ti", "Ti", "Ti", "Ti", "Si", "P", "Si", "Si", "P", "P", "P", "P", "P", "P", "Al", "Al", "Al", "Al", "Al", "Al", "P", "P", "P", "P", "P", "P", "Al", "Al", "Al", "Al", "Al", "Al", "P", "P", "P", "P", "P", "P", "Al", "Al", "Al", "Al", "Al", "Al", "P", "P", "P", "P", "P", "P", "Al", "Al", "Al", "Al", "Al", "Al", "P", "P", "P", "P", "P", "P", "Al", "Al", "Al", "Al", "Al", "Al", "P", "P", "P", "P", "P", "P", "Al", "Al", "Al", "Al", "Al", "Al", "P", "P", "P", "P", "P", "P", "Al", "Al", "Al", "Al", "Al", "Al", "P", "P", "P", "P", "P", "P", "Al", "Al", "Al", "Al", "Al", "Al", "P", "P", "P", "P", "P", "P", "Si", "Si", "Ti", "Ti", "Ti", "Ti", "Si", "Ti", "Ti", "Ti", "Ti", "Si", "Si", "Si", "Si", "Si", "Si", "Si", "Si", "Si", "Si", "Si", "Si", "Si", "Si", "Si", "Si", "Ti", "Ti", "Ti", "Ti", "Ti", "Ti", "Ti", "Ti", "Si", "Si", "Si", "Si", "Si", "Si", "Si", "Si", "Si", "Si", "Si", "Si", "Si", "Si", "Si", "Si", "Ti", "Ti", "Ti", "Ti", "Ti", "Ti", "Ti", "Ti", "Si", "Si", "Si", "Si"], "cartesian_positions_angstrom": [[3.016, 10.802, -14.359], [6.919, 2.132, -14.329], [6.879, 7.913, -14.31], [3.033, 5.045, -14.304], [5.31, 0.278, -14.098], [1.461, 3.176, -14.064], [1.402, 8.947, -14.047], [5.31, 5.993, -13.969], [4.525, 3.184, -13.275], [0.724, 6.035, -13.196], [4.575, 8.968, -13.158], [0.72, 0.213, -13.13], [2.994, 7.062, -12.763], [3.074, 1.15, -12.72], [6.899, 9.895, -12.68], [6.949, 4.109, -12.653], [5.994, 1.323, -11.887], [2.231, 9.921, -11.868], [6.039, 7.05, -11.879], [2.293, 4.15, -11.859], [0.719, 2.165, -11.729], [4.596, 10.854, -11.679], [0.707, 7.876, -11.66], [4.876, 4.025, -11.119], [3.846, 5.974, -10.53], [7.709, 5.686, -10.462], [3.767, 2.1, -10.399], [0.103, 10.39, -10.293], [3.992, 9.417, -10.095], [7.634, 1.066, -9.916], [1.914, 5.888, -9.025], [5.837, 5.758, -8.974], [5.958, 9.693, -8.843], [1.994, 9.797, -8.848], [1.904, 1.932, -8.878], [5.65, 1.832, -8.834], [1.893, 3.935, -7.614], [5.758, 3.842, -7.577], [1.941, 7.777, -7.597], [5.873, 7.693, -7.564], [5.759, 11.561, -7.427], [1.984, 0.06, -7.44], [3.866, -0.01, -6.073], [3.826, 3.871, -6.173], [3.896, 7.743, -6.188], [0.006, 0.01, -6.13], [-0.023, 3.875, -6.173], [0.035, 7.73, -6.151], [3.869, 1.935, -4.788], [3.869, 5.804, -4.788], [3.869, 9.673, -4.788], [0.0, 1.935, -4.788], [0.0, 5.804, -4.788], [0.0, 9.673, -4.788], [5.804, 9.673, -3.42], [5.804, 1.935, -3.42], [5.804, 5.804, -3.42], [1.935, 9.673, -3.42], [1.935, 1.935, -3.42], [1.935, 5.804, -3.42], [5.804, 11.608, -2.052], [5.804, 3.869, -2.052], [5.804, 7.738, -2.052], [1.935, 11.608, -2.052], [1.935, 3.869, -2.052], [1.935, 7.738, -2.052], [0.0, 7.738, -0.684], [0.0, 0.0, -0.684], [0.0, 3.869, -0.684], [3.869, 7.738, -0.684], [3.869, 0.0, -0.684], [3.869, 3.869, -0.684], [0.0, 9.673, 0.684], [0.0, 1.935, 0.684], [0.0, 5.804, 0.684], [3.869, 9.673, 0.684], [3.869, 1.935, 0.684], [3.869, 5.804, 0.684], [1.935, 5.804, 2.052], [1.935, 9.673, 2.052], [1.935, 1.935, 2.052], [5.804, 5.804, 2.052], [5.804, 9.673, 2.052], [5.804, 1.935, 2.052], [1.935, 7.738, 3.42], [1.935, 11.608, 3.42], [1.935, 3.869, 3.42], [5.804, 7.738, 3.42], [5.804, 11.608, 3.42], [5.804, 3.869, 3.42], [3.869, 3.869, 4.788], [3.869, 7.738, 4.788], [3.869, 0.0, 4.788], [7.738, 3.869, 4.788], [7.738, 7.738, 4.788], [7.738, 0.0, 4.788], [3.858, 5.804, 6.173], [3.881, 9.645, 6.153], [3.864, 1.95, 6.171], [7.746, 5.792, 6.155], [7.747, 9.668, 6.149], [7.727, 1.964, 6.158], [1.946, 9.61, 7.514], [5.815, 9.652, 7.519], [5.813, 5.781, 7.521], [1.915, 1.982, 7.531], [5.804, 1.985, 7.543], [1.92, 5.813, 7.558], [1.943, 11.593, 8.773], [5.827, 0.012, 8.827], [5.882, 7.692, 8.891], [1.876, 7.712, 8.972], [1.898, 3.905, 8.986], [5.732, 3.912, 8.982], [3.853, 0.196, 10.114], [0.047, 11.386, 10.154], [3.92, 7.744, 10.176], [7.678, 3.909, 10.351], [3.794, 4.044, 10.419], [7.683, 7.626, 10.458], [4.151, 9.817, 11.245], [0.148, 1.762, 11.337], [3.835, 1.989, 11.759], [7.671, 9.614, 11.787], [3.709, 6.113, 11.856], [7.523, 5.629, 12.006], [6.85, 0.682, 13.019], [3.007, 9.293, 13.056], [1.539, 7.224, 13.191], [5.369, 4.55, 13.218], [5.531, 10.104, 13.242], [1.594, 1.535, 13.273], [3.019, 3.575, 13.275], [0.73, 10.287, 14.09], [4.575, 7.367, 14.108], [4.629, 1.581, 14.138], [0.746, 4.491, 14.134], [3.075, 11.234, 14.457], [6.915, 2.594, 14.466], [6.963, 8.272, 14.538], [3.007, 5.536, 14.62], [6.178, 5.509, 15.337], [2.317, 8.301, 15.414], [6.205, 11.212, 15.434], [2.366, 2.491, 15.477], [0.699, 6.475, 15.681], [4.625, 3.59, 15.689], [0.72, 0.662, 15.704], [4.602, 9.34, 15.713], [7.726, 9.384, 16.59], [3.856, 6.517, 16.666], [7.721, 3.619, 16.61], [3.872, 0.683, 16.614], [6.188, 7.427, 16.985], [2.315, 4.533, 16.974], [6.194, 1.645, 16.953], [2.325, 10.33, 16.952], [1.59, 1.671, 17.879], [5.456, 10.378, 17.882], [1.582, 7.48, 17.872], [5.456, 4.592, 17.862], [0.054, 11.304, 18.201], [3.912, 8.422, 18.232], [0.053, 5.509, 18.216], [3.932, 2.606, 18.214], [7.041, 8.439, 19.13], [3.169, 5.536, 19.138], [7.034, 2.638, 19.126], [3.171, 11.334, 19.128], [1.568, 9.468, 19.425], [5.434, 6.568, 19.431], [1.563, 3.669, 19.425], [5.438, 0.763, 19.428], [0.82, 6.591, 20.336], [4.688, 3.69, 20.329], [0.812, 0.775, 20.312], [4.673, 9.494, 20.348], [7.023, 4.63, 20.689], [3.153, 1.727, 20.677], [7.011, 10.425, 20.678], [3.152, 7.519, 20.702], [2.409, 10.469, 21.592], [6.29, 7.57, 21.588], [2.415, 4.681, 21.594], [6.274, 1.763, 21.599], [0.882, 8.488, 21.92], [4.751, 5.59, 21.926], [0.875, 2.672, 21.887], [4.741, 11.395, 21.95]]}, "structure_relaxed_in_r2scan": {"lattice_angstrom": [[7.738, 0.0, 0.0], [0.0, 11.608, 0.0], [-2.881, 0.636, 37.226]], "species": ["Si", "Si", "Si", "Si", "Si", "Si", "Si", "Si", "Si", "Si", "Si", "Si", "Ti", "Ti", "Ti", "Ti", "Ti", "Ti", "Ti", "Ti", "Si", "P", "Si", "Si", "P", "P", "P", "P", "P", "P", "Al", "Al", "Al", "Al", "Al", "Al", "P", "P", "P", "P", "P", "P", "Al", "Al", "Al", "Al", "Al", "Al", "P", "P", "P", "P", "P", "P", "Al", "Al", "Al", "Al", "Al", "Al", "P", "P", "P", "P", "P", "P", "Al", "Al", "Al", "Al", "Al", "Al", "P", "P", "P", "P", "P", "P", "Al", "Al", "Al", "Al", "Al", "Al", "P", "P", "P", "P", "P", "P", "Al", "Al", "Al", "Al", "Al", "Al", "P", "P", "P", "P", "P", "P", "Al", "Al", "Al", "Al", "Al", "Al", "P", "P", "P", "P", "P", "P", "Al", "Al", "Al", "Al", "Al", "Al", "P", "P", "P", "P", "P", "P", "Si", "Si", "Ti", "Ti", "Ti", "Ti", "Si", "Ti", "Ti", "Ti", "Ti", "Si", "Si", "Si", "Si", "Si", "Si", "Si", "Si", "Si", "Si", "Si", "Si", "Si", "Si", "Si", "Si", "Ti", "Ti", "Ti", "Ti", "Ti", "Ti", "Ti", "Ti", "Si", "Si", "Si", "Si", "Si", "Si", "Si", "Si", "Si", "Si", "Si", "Si", "Si", "Si", "Si", "Si", "Ti", "Ti", "Ti", "Ti", "Ti", "Ti", "Ti", "Ti", "Si", "Si", "Si", "Si"], "cartesian_positions_angstrom": [[3.016, 10.815, -14.372], [6.928, 2.14, -14.343], [6.872, 7.927, -14.313], [3.019, 5.062, -14.343], [5.313, 0.268, -14.098], [1.486, 3.148, -14.049], [1.414, 8.933, -14.033], [5.296, 5.971, -13.971], [4.522, 3.171, -13.324], [0.718, 6.042, -13.203], [4.596, 8.927, -13.13], [0.721, 0.209, -13.123], [2.994, 7.039, -12.776], [3.073, 1.155, -12.721], [6.902, 9.893, -12.668], [6.943, 4.118, -12.642], [5.996, 1.292, -11.896], [2.244, 9.886, -11.841], [6.031, 6.986, -11.87], [2.291, 4.129, -11.851], [0.704, 2.156, -11.736], [4.589, 10.836, -11.662], [0.694, 7.84, -11.609], [4.828, 4.054, -11.198], [3.816, 5.998, -10.519], [7.735, 5.655, -10.446], [3.813, 2.103, -10.41], [0.108, 10.409, -10.286], [3.982, 9.436, -10.048], [7.65, 1.074, -9.894], [1.902, 5.883, -9.008], [5.854, 5.801, -8.983], [5.96, 9.7, -8.854], [1.986, 9.794, -8.84], [1.942, 1.932, -8.901], [5.655, 1.843, -8.847], [1.899, 3.924, -7.611], [5.76, 3.86, -7.598], [1.934, 7.776, -7.578], [5.874, 7.712, -7.556], [5.772, 11.576, -7.435], [1.983, 0.064, -7.446], [3.872, -0.011, -6.088], [3.833, 3.869, -6.186], [3.894, 7.746, -6.194], [0.009, 0.014, -6.137], [-0.025, 3.875, -6.191], [0.031, 7.729, -6.15], [3.869, 1.935, -4.788], [3.869, 5.804, -4.788], [3.869, 9.673, -4.788], [0.0, 1.935, -4.788], [0.0, 5.804, -4.788], [0.0, 9.673, -4.788], [5.804, 9.673, -3.42], [5.804, 1.935, -3.42], [5.804, 5.804, -3.42], [1.935, 9.673, -3.42], [1.935, 1.935, -3.42], [1.935, 5.804, -3.42], [5.804, 11.608, -2.052], [5.804, 3.869, -2.052], [5.804, 7.738, -2.052], [1.935, 11.608, -2.052], [1.935, 3.869, -2.052], [1.935, 7.738, -2.052], [0.0, 7.738, -0.684], [0.0, 0.0, -0.684], [0.0, 3.869, -0.684], [3.869, 7.738, -0.684], [3.869, 0.0, -0.684], [3.869, 3.869, -0.684], [0.0, 9.673, 0.684], [0.0, 1.935, 0.684], [0.0, 5.804, 0.684], [3.869, 9.673, 0.684], [3.869, 1.935, 0.684], [3.869, 5.804, 0.684], [1.935, 5.804, 2.052], [1.935, 9.673, 2.052], [1.935, 1.935, 2.052], [5.804, 5.804, 2.052], [5.804, 9.673, 2.052], [5.804, 1.935, 2.052], [1.935, 7.738, 3.42], [1.935, 11.608, 3.42], [1.935, 3.869, 3.42], [5.804, 7.738, 3.42], [5.804, 11.608, 3.42], [5.804, 3.869, 3.42], [3.869, 3.869, 4.788], [3.869, 7.738, 4.788], [3.869, 0.0, 4.788], [7.738, 3.869, 4.788], [7.738, 7.738, 4.788], [7.738, 0.0, 4.788], [3.855, 5.804, 6.165], [3.878, 9.646, 6.146], [3.871, 1.946, 6.162], [7.746, 5.794, 6.149], [7.745, 9.669, 6.147], [7.737, 1.962, 6.154], [1.946, 9.605, 7.512], [5.809, 9.652, 7.518], [5.811, 5.776, 7.512], [1.927, 1.981, 7.53], [5.811, 1.984, 7.538], [1.92, 5.812, 7.558], [1.958, 11.587, 8.768], [5.839, 0.014, 8.822], [5.87, 7.69, 8.874], [1.857, 7.712, 8.966], [1.924, 3.902, 8.974], [5.746, 3.907, 8.963], [3.868, 0.202, 10.117], [0.063, 11.364, 10.148], [3.907, 7.737, 10.158], [7.7, 3.89, 10.329], [3.818, 4.094, 10.413], [7.654, 7.588, 10.46], [4.117, 9.801, 11.222], [0.157, 1.738, 11.316], [3.911, 2.065, 11.761], [7.642, 9.595, 11.769], [3.71, 6.141, 11.878], [7.501, 5.599, 11.961], [6.855, 0.71, 13.038], [2.992, 9.288, 13.03], [1.548, 7.216, 13.171], [5.374, 4.543, 13.206], [5.538, 10.066, 13.214], [1.602, 1.505, 13.251], [2.975, 3.593, 13.259], [0.73, 10.274, 14.097], [4.569, 7.366, 14.094], [4.628, 1.592, 14.13], [0.73, 4.539, 14.123], [3.093, 11.216, 14.434], [6.925, 2.609, 14.472], [6.948, 8.24, 14.574], [2.996, 5.52, 14.633], [6.16, 5.533, 15.323], [2.29, 8.323, 15.396], [6.186, 11.206, 15.422], [2.377, 2.484, 15.471], [0.706, 6.462, 15.714], [4.65, 3.568, 15.698], [0.709, 0.663, 15.691], [4.6, 9.321, 15.72], [7.717, 9.396, 16.62], [3.865, 6.509, 16.678], [7.737, 3.596, 16.629], [3.863, 0.681, 16.633], [6.204, 7.427, 16.994], [2.316, 4.537, 16.971], [6.196, 1.64, 16.939], [2.335, 10.328, 16.94], [1.585, 1.667, 17.876], [5.454, 10.371, 17.892], [1.574, 7.49, 17.88], [5.452, 4.594, 17.871], [0.032, 11.332, 18.215], [3.89, 8.44, 18.246], [0.04, 5.522, 18.238], [3.918, 2.619, 18.224], [7.042, 8.447, 19.15], [3.167, 5.554, 19.134], [7.028, 2.656, 19.12], [3.17, 11.347, 19.13], [1.571, 9.458, 19.46], [5.434, 6.561, 19.466], [1.564, 3.665, 19.436], [5.441, 0.76, 19.456], [0.826, 6.592, 20.346], [4.707, 3.679, 20.34], [0.836, 0.762, 20.326], [4.691, 9.49, 20.368], [7.024, 4.629, 20.71], [3.152, 1.739, 20.702], [7.019, 10.44, 20.707], [3.162, 7.517, 20.73], [2.409, 10.475, 21.639], [6.276, 7.58, 21.628], [2.402, 4.686, 21.608], [6.268, 1.779, 21.635], [0.873, 8.514, 21.956], [4.754, 5.594, 21.955], [0.879, 2.674, 21.894], [4.75, 11.414, 21.973]]}}, {"contact_face": "(100)", "contact_strains_percent": [5.1, 1.6], "area_angstrom2": 74.9, "formula": "Al41P45Si41Ti24", "electron_barrier_eV": 0.56, "hole_barrier_eV": 1.7, "interface_energy_J_per_m2": 1.4, "rough_electron_barriers_at_the_semiconductors_upper_and_lower_faces_from_the_field_in_its_middle_eV": [0.63, 0.49], "k_mesh": [4, 4, 1], "largest_force_eV_per_angstrom": 0.102, "relaxation_settled": true, "thickest_mixed_layer_angstrom": 0.4, "contact_atoms": 65, "contact_atoms_over_3.6_angstrom_from_the_semiconductors": 41, "structure_from_the_learned_potential": {"lattice_angstrom": [[3.869, 7.738, 0.0], [-7.738, 3.869, 0.0], [3.748, -2.072, 36.651]], "species": ["Si", "Si", "Ti", "Si", "Ti", "Si", "Si", "Si", "Si", "Si", "Ti", "Ti", "Ti", "Ti", "Ti", "Si", "Si", "Al", "P", "P", "P", "P", "P", "Al", "Al", "Al", "Al", "Al", "P", "P", "P", "P", "P", "Al", "Al", "Al", "Al", "Al", "P", "P", "P", "P", "P", "Al", "Al", "Al", "Al", "Al", "P", "P", "P", "P", "P", "Al", "Al", "Al", "Al", "Al", "P", "P", "P", "P", "P", "Al", "Al", "Al", "Al", "Al", "P", "P", "P", "P", "P", "Al", "Al", "Al", "Al", "Al", "P", "P", "P", "P", "P", "Al", "Al", "Al", "Al", "Al", "P", "P", "P", "P", "P", "Al", "Al", "Al", "Al", "Al", "P", "P", "P", "P", "P", "Si", "Si", "Ti", "Ti", "Ti", "Si", "Ti", "Ti", "Si", "Si", "Si", "Si", "Ti", "Si", "Si", "Ti", "Si", "Si", "Si", "Si", "Ti", "Ti", "Si", "Si", "Si", "Si", "Ti", "Ti", "Si", "Si", "Si", "Si", "Ti", "Ti", "Si", "Si", "Si", "Si", "Ti", "Ti", "Si", "Si", "Si", "Si", "Ti", "Ti", "Si", "Si"], "cartesian_positions_angstrom": [[-1.218, 3.536, -14.23], [1.364, 8.414, -14.083], [0.105, 5.946, -14.089], [-4.364, 6.53, -14.05], [-5.729, 3.938, -14.092], [-3.128, 9.067, -14.017], [-0.144, 1.503, -13.578], [-3.842, 2.543, -13.165], [-1.581, 7.402, -12.925], [1.761, 4.412, -12.918], [2.956, 6.809, -12.824], [-2.756, 4.934, -12.818], [-6.083, 5.938, -11.954], [-1.775, 2.029, -11.778], [-3.755, 7.81, -11.756], [-0.312, 4.232, -11.734], [0.501, 7.394, -11.62], [-5.845, 3.09, -11.582], [-3.912, 5.677, -10.488], [-0.021, 9.449, -10.458], [-3.886, 9.805, -10.365], [-0.006, 2.156, -10.124], [0.018, 5.776, -10.078], [-1.949, 9.649, -8.934], [-2.059, 5.816, -8.937], [-5.731, 5.775, -8.899], [2.015, 5.798, -8.835], [-1.99, 1.956, -8.841], [-5.782, 3.839, -7.552], [-1.964, 7.736, -7.55], [-1.976, 3.904, -7.529], [1.93, 7.748, -7.512], [-5.75, 7.71, -7.515], [-0.02, 7.735, -6.153], [-3.88, 3.871, -6.134], [-3.857, 7.74, -6.126], [0.013, 0.001, -6.154], [0.004, 3.869, -6.174], [0.0, 9.673, -4.788], [-3.869, 5.804, -4.788], [-3.869, 9.673, -4.788], [0.0, 1.935, -4.788], [0.0, 5.804, -4.788], [1.935, 5.804, -3.42], [-1.935, 1.935, -3.42], [-1.935, 5.804, -3.42], [-1.935, 9.673, -3.42], [-5.804, 5.804, -3.42], [1.935, 7.738, -2.052], [-1.935, 3.869, -2.052], [-1.935, 7.738, -2.052], [-5.804, 3.869, -2.052], [1.935, 3.869, -2.052], [-3.869, 7.738, -0.684], [0.0, 0.0, -0.684], [0.0, 3.869, -0.684], [0.0, 7.738, -0.684], [-3.869, 3.869, -0.684], [-3.869, 9.673, 0.684], [0.0, 1.935, 0.684], [0.0, 5.804, 0.684], [-3.869, 1.935, 0.684], [-3.869, 5.804, 0.684], [-1.935, 5.804, 2.052], [-1.935, 9.673, 2.052], [-5.804, 5.804, 2.052], [1.935, 5.804, 2.052], [-1.935, 1.935, 2.052], [-1.935, 7.738, 3.42], [-5.804, 3.869, 3.42], [1.935, 3.869, 3.42], [1.935, 7.738, 3.42], [-1.935, 3.869, 3.42], [0.0, 3.869, 4.788], [0.0, 7.738, 4.788], [-3.869, 3.869, 4.788], [-3.869, 7.738, 4.788], [0.0, 0.0, 4.788], [-0.014, 5.809, 6.171], [-3.872, 1.936, 6.163], [-3.855, 5.792, 6.159], [-3.864, 9.686, 6.162], [-0.003, 1.926, 6.168], [-5.788, 5.768, 7.507], [1.933, 5.862, 7.511], [-1.933, 9.685, 7.531], [-1.943, 1.93, 7.53], [-1.942, 5.773, 7.555], [-5.784, 7.752, 8.788], [-1.972, 7.74, 8.894], [-1.904, 3.827, 8.943], [-5.774, 3.863, 8.947], [1.884, 7.768, 8.95], [-3.933, 7.771, 10.2], [0.118, 3.849, 10.217], [-0.005, 0.061, 10.274], [-0.101, 7.724, 10.32], [-3.825, 3.813, 10.34], [0.124, 5.734, 11.582], [-3.741, 5.811, 11.633], [-4.107, 9.781, 11.7], [0.169, 1.992, 11.707], [-0.102, 9.604, 11.788], [-5.583, 5.115, 12.772], [-2.18, 10.377, 12.831], [-1.862, 2.048, 13.156], [-3.812, 7.765, 13.145], [1.697, 6.586, 13.302], [-0.95, 4.621, 13.31], [-0.917, 8.698, 14.24], [0.847, 2.834, 14.281], [-0.336, 0.372, 14.344], [-2.169, 6.333, 14.43], [-3.439, 3.46, 14.467], [2.411, 4.859, 14.865], [-5.769, 3.845, 15.311], [1.279, 8.344, 15.425], [-4.516, 6.349, 15.382], [0.035, 5.704, 15.54], [-3.046, 9.049, 15.51], [-1.314, 3.089, 15.597], [-0.381, 9.859, 16.638], [1.438, 3.895, 16.786], [2.921, 6.725, 16.638], [-2.92, 4.826, 16.677], [-1.558, 7.428, 16.671], [0.364, 1.563, 16.66], [-0.638, 4.564, 17.879], [-2.527, 10.358, 17.846], [-3.88, 7.681, 17.804], [-1.948, 1.837, 17.85], [0.618, 6.931, 17.845], [-5.198, 4.995, 17.854], [-2.304, 6.004, 19.023], [3.524, 7.897, 19.02], [0.939, 2.81, 19.035], [-0.972, 8.63, 18.995], [-3.501, 3.572, 19.018], [2.289, 5.501, 19.014], [1.378, 8.375, 20.176], [-4.46, 6.512, 20.154], [-5.784, 3.788, 20.228], [-0.013, 5.732, 20.233], [-1.369, 3.084, 20.208], [-3.293, 8.866, 20.167], [-0.401, 9.587, 21.258], [1.566, 4.048, 21.389], [2.885, 6.689, 21.387], [-2.878, 4.834, 21.386], [-1.613, 7.398, 21.385], [0.334, 1.672, 21.329]]}, "structure_relaxed_in_r2scan": {"lattice_angstrom": [[3.869, 7.738, 0.0], [-7.738, 3.869, 0.0], [3.804, -2.137, 36.69]], "species": ["Si", "Si", "Ti", "Si", "Ti", "Si", "Si", "Si", "Si", "Si", "Ti", "Ti", "Ti", "Ti", "Ti", "Si", "Si", "Al", "P", "P", "P", "P", "P", "Al", "Al", "Al", "Al", "Al", "P", "P", "P", "P", "P", "Al", "Al", "Al", "Al", "Al", "P", "P", "P", "P", "P", "Al", "Al", "Al", "Al", "Al", "P", "P", "P", "P", "P", "Al", "Al", "Al", "Al", "Al", "P", "P", "P", "P", "P", "Al", "Al", "Al", "Al", "Al", "P", "P", "P", "P", "P", "Al", "Al", "Al", "Al", "Al", "P", "P", "P", "P", "P", "Al", "Al", "Al", "Al", "Al", "P", "P", "P", "P", "P", "Al", "Al", "Al", "Al", "Al", "P", "P", "P", "P", "P", "Si", "Si", "Ti", "Ti", "Ti", "Si", "Ti", "Ti", "Si", "Si", "Si", "Si", "Ti", "Si", "Si", "Ti", "Si", "Si", "Si", "Si", "Ti", "Ti", "Si", "Si", "Si", "Si", "Ti", "Ti", "Si", "Si", "Si", "Si", "Ti", "Ti", "Si", "Si", "Si", "Si", "Ti", "Ti", "Si", "Si", "Si", "Si", "Ti", "Ti", "Si", "Si"], "cartesian_positions_angstrom": [[-1.255, 3.541, -14.216], [1.368, 8.489, -14.121], [0.073, 6.037, -14.064], [-4.406, 6.565, -14.051], [-5.751, 3.988, -14.131], [-3.254, 9.07, -14.09], [-0.104, 1.546, -13.513], [-3.819, 2.67, -13.123], [-1.623, 7.52, -12.866], [1.737, 4.461, -12.932], [2.887, 6.858, -12.838], [-2.752, 5.028, -12.794], [-6.054, 5.978, -11.926], [-1.752, 2.087, -11.766], [-3.823, 7.835, -11.724], [-0.283, 4.245, -11.708], [0.504, 7.429, -11.576], [-6.059, 2.438, -11.95], [-3.88, 5.692, -10.478], [-0.009, 9.451, -10.463], [-3.92, 9.827, -10.31], [0.024, 2.164, -10.094], [0.007, 5.797, -10.065], [-1.945, 9.646, -8.958], [-2.066, 5.815, -8.918], [-5.715, 5.787, -8.908], [1.984, 5.777, -8.808], [-1.979, 1.945, -8.869], [-5.77, 3.837, -7.565], [-1.958, 7.746, -7.548], [-1.973, 3.886, -7.529], [1.936, 7.75, -7.51], [-5.751, 7.697, -7.498], [-0.013, 7.737, -6.164], [-3.876, 3.867, -6.145], [-3.849, 7.742, -6.132], [0.023, 0.003, -6.169], [0.001, 3.864, -6.178], [0.0, 9.673, -4.788], [-3.869, 5.804, -4.788], [-3.869, 9.673, -4.788], [0.0, 1.935, -4.788], [0.0, 5.804, -4.788], [1.935, 5.804, -3.42], [-1.935, 1.935, -3.42], [-1.935, 5.804, -3.42], [-1.935, 9.673, -3.42], [-5.804, 5.804, -3.42], [1.935, 7.738, -2.052], [-1.935, 3.869, -2.052], [-1.935, 7.738, -2.052], [-5.804, 3.869, -2.052], [1.935, 3.869, -2.052], [-3.869, 7.738, -0.684], [0.0, 0.0, -0.684], [0.0, 3.869, -0.684], [0.0, 7.738, -0.684], [-3.869, 3.869, -0.684], [-3.869, 9.673, 0.684], [0.0, 1.935, 0.684], [0.0, 5.804, 0.684], [-3.869, 1.935, 0.684], [-3.869, 5.804, 0.684], [-1.935, 5.804, 2.052], [-1.935, 9.673, 2.052], [-5.804, 5.804, 2.052], [1.935, 5.804, 2.052], [-1.935, 1.935, 2.052], [-1.935, 7.738, 3.42], [-5.804, 3.869, 3.42], [1.935, 3.869, 3.42], [1.935, 7.738, 3.42], [-1.935, 3.869, 3.42], [0.0, 3.869, 4.788], [0.0, 7.738, 4.788], [-3.869, 3.869, 4.788], [-3.869, 7.738, 4.788], [0.0, 0.0, 4.788], [-0.018, 5.81, 6.162], [-3.875, 1.937, 6.157], [-3.853, 5.792, 6.15], [-3.865, 9.688, 6.157], [-0.002, 1.927, 6.165], [-5.781, 5.767, 7.51], [1.928, 5.868, 7.508], [-1.935, 9.69, 7.538], [-1.947, 1.933, 7.533], [-1.944, 5.775, 7.558], [-5.782, 7.758, 8.777], [-1.98, 7.741, 8.889], [-1.91, 3.83, 8.944], [-5.766, 3.867, 8.947], [1.88, 7.772, 8.942], [-3.94, 7.779, 10.202], [0.117, 3.823, 10.206], [-0.01, 0.077, 10.264], [-0.106, 7.731, 10.313], [-3.82, 3.82, 10.36], [0.107, 5.72, 11.553], [-3.778, 5.847, 11.611], [-4.106, 9.795, 11.674], [0.164, 1.979, 11.703], [-0.092, 9.597, 11.783], [-5.568, 5.088, 12.807], [-2.195, 10.365, 12.856], [-1.86, 2.047, 13.136], [-3.748, 7.797, 13.15], [1.694, 6.563, 13.264], [-0.937, 4.629, 13.304], [-0.926, 8.697, 14.22], [0.854, 2.827, 14.26], [-0.322, 0.378, 14.331], [-2.173, 6.3, 14.445], [-3.44, 3.499, 14.425], [2.421, 4.863, 14.825], [-5.766, 3.858, 15.304], [1.298, 8.363, 15.391], [-4.522, 6.377, 15.405], [0.04, 5.69, 15.54], [-3.04, 9.031, 15.526], [-1.316, 3.037, 15.585], [-0.354, 9.862, 16.632], [1.494, 3.921, 16.787], [2.903, 6.706, 16.611], [-2.903, 4.799, 16.663], [-1.571, 7.397, 16.686], [0.36, 1.57, 16.678], [-0.634, 4.517, 17.892], [-2.538, 10.364, 17.844], [-3.865, 7.675, 17.83], [-1.942, 1.822, 17.842], [0.632, 6.967, 17.831], [-5.172, 4.995, 17.848], [-2.281, 6.016, 19.029], [3.545, 7.938, 19.023], [0.968, 2.808, 19.054], [-0.969, 8.629, 19.012], [-3.511, 3.526, 19.027], [2.265, 5.454, 19.017], [1.357, 8.337, 20.189], [-4.446, 6.48, 20.184], [-5.794, 3.806, 20.212], [-0.017, 5.721, 20.254], [-1.336, 3.105, 20.214], [-3.305, 8.889, 20.175], [-0.4, 9.675, 21.268], [1.591, 4.052, 21.411], [2.891, 6.691, 21.47], [-2.876, 4.793, 21.424], [-1.609, 7.413, 21.403], [0.346, 1.633, 21.337]]}}], "notes_on_the_results": {"notes": ["in cells 1 and 2 the two interfaces together are rich in the semiconductor's anions, as the search could choose among a face's endings and add atoms; a real contact with fewer to draw on could have another barrier", "the search could add or remove atoms at the chemical potentials given, as if from a reservoir, and the interface energy includes what that gained; had the two crystals been their only source, with pure elements left over, the same cells would give 2.08 J/m², or less if those elements reacted in turn"]}, "run_times": ["structure search with the learned potential PET-MAD, 4 runs (151 to 225 atoms): 987 to 1,149 s each on 16 vCPUs (AMD EPYC, Intel Xeon).", "r²SCAN relaxation in our DFT code, 2 runs (151 to 189 atoms): 152 to 159 s each on 16 vCPUs (AMD EPYC, Intel Xeon).", "r²SCAN single point in our DFT code (189 atoms): 692 s on 16 vCPUs (AMD EPYC).", "r²SCAN single point in our DFT code (151 atoms): 169 s on 16 vCPUs (AMD EPYC)."]}